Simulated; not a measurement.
{"film": "CoSi", "face": "CoSi(100)", "precursor": "Co(CO)3(NO)", "co_reactants": ["SiH2I2"], "about": "A calculated cycle of thermal atomic layer deposition (ALD), in growth on one face of the film itself, so it says nothing of nucleation on another material. Its values are calculated, and use a measurement only where they say so. The precursor and the process may never have been tried, and volatility wasn't calculated. * marks an adsorbed species, (g) a gas and (s) a solid. Formulas show which atoms are joined, and no multiple bonds.", "caveat": "In rev-vdW-DF2's tests of this slab with Cl, CO and an adatom, a finer k-mesh than the energies' moved an energy of adsorption by up to 0.008 eV (0.5%), a wider cell (where the site was the same) by 0.005 eV (0.3%), and more held layers by 0.01 eV (0.7%), where the percentages are of those energies' mean size. The clean slab has no moment in rev-vdW-DF2, but r²SCAN+rVV10 has a magnetic state that is 20 meV an atom lower, which isn't used.", "series": ["Thermal ALD on CoSi(100) with SiH2I2, in which the metal's precursor changes", "Thermal ALD on CoSi(100) from Co(CO)3(NO), in which the co-reactant changes", "Thermal ALD from Co(CO)3(NO) and SiH2I2, in which the film or its face changes"], "conditions": "Co(CO)3(NO) at 10 Pa for 2 s, then SiH2I2 at 100 Pa for 10 s, each followed by 5 s in vacuum.", "method": {"slab": "The slab was cut from the crystal at rev-vdW-DF2's lattice (a = 4.419 Å), and is 7.5 Å thick, with its lowest 50% of atoms held and Co and Si outermost. In rev-vdW-DF2 it had the lowest surface energy, by only 1 to 3%, of 29 endings of 6 low-index faces that aren't polar, each in its smallest cell, at chemical potentials midway between those of the film's equilibria with its two neighbouring solids.", "dft": "Plane-wave PAW DFT in our DFT code. Each adsorbed fragment and each step was calculated alone on a slab about 11 to 14 Å wide. Learned potentials proposed poses and paths, and rev-vdW-DF2 gave the structures and the adsorbates' harmonic vibrations. r²SCAN+rVV10, optB88-vdW and RPBE are single points on those. optB88-vdW is close kin to rev-vdW-DF2, so their agreement shows little. RPBE has no dispersion, and can leave a molecule unbound on those structures, which acts as a false barrier to its landing, so its kinetics means little for bulky precursors. r²SCAN+rVV10 would make this slab a magnet, so for states with a moment it ran without spin, and rev-vdW-DF2's change with spin was added. ", "network": "The steps were listed by rule: the loss of each ligand, the scissions of small fragments, chosen transfers of H and of ligands, and the ways to volatile products. A step outside that list may be faster. A metal complex or silane that any of our cycles doses is taken only in the pose in which it lands, even where a step makes it on the face. Some have a form that is lower by 0.2 to about 2 eV, so such a step can be far too slow. No step here joins C* to C2*, which can matter. ", "rates": "Harmonic transition-state theory, on the adsorbates' own modes less a saddle's lowest, with those under 50 cm⁻¹ raised to that, and ideal gases with their full entropy. There's no tunnelling, and equivalent paths count once. Diffusion and a molecule's landing in its adsorbed state are assumed to have no barrier. An atom joins or leaves a solid, with no barrier, as a bare adatom. On a flat face a lone one usually lies well above the solid, so the last ligand may leave more easily at a real step or island. A metal atom can also do so with one of the face's O, as at a kink, and in a further run with one halogen. Either can give etching, which may or may not be real. Where DFT's layers of a compound film's own elements, or of Al or Zn, gather into islands, atoms also pass straight between those and the solids, which can speed etching as well as growth, though a step's values are a lone adatom's. Other atoms first have to leave theirs.", "simulation": "Our own mean-field rate equations, with 15 sites a nm² and nothing fitted to measurements, ran from the clean face for up to 100 cycles. Residues can go on building up for thousands, so even a growth that isn't marked as still changing may later fall, or stop. By-products never return, one with a metal, Si or B but no C or H leaves no faster than its vapour pressure in that functional allows (where it isn't also a reactant, and the calculated solids and 100 Pa of O2 can make it up; RPBE's is often many powers of ten above the others', and can give false etching), and the face keeps its structure. In a cycle, residues stay on top and block the face, and a solid that their chemical potentials favour is only noted. The precursor was also run by itself, on the steps that all its cycles on this face share, and once more with its metal's carbides, nitrides, oxides and phosphides free to grow and one atomic layer of the film within reach. Any carbon of its own can also become graphite, with no barrier, in a third such run, and in no other. In those three its own O, and its N except on a nitride, are crowded as its other fragments are. No other solid has a surface of its own, so the model can miss the growth of an oxide that ends a real window. The cycles ended sooner only where they repeated exactly, or were very slow to integrate. Any others are marked as still changing if their deposit varied by over 5% plus 0.005 atoms a nm² in the last 30, unless they swing. A swing's mean can depend on the time steps. The metal and each calculated compound of the film's two elements can grow, with no barrier to nucleation or to mixing, though a bare metal atom reaches a compound only through its pure solid, and one atomic layer of the earlier film can react in each cycle, or in the whole of a reactant's run by itself. Many windows rest on that depth. Si or B that nothing takes up stays adsorbed, so its dose limits itself by assumption. Bare foreign adatoms that are under 1e-20 a site name no solid, unless the face also holds islands of them, or bare carbon chains.", "crowding": "A fragment's binding weakens as in DFT's layers of it, or of one with the same two or more atoms other than H, and steeply beyond the densest, which a small cell can make too sharp for a large ligand. Any other, and NH3, is raised by the layer's spreading pressure times its van der Waals footprint, and if it's volatile by at most its binding. Any attraction in DFT's layers is left out, unless single atoms gather into islands. A gas with a calculated vapour pressure counts as volatile above 1e-4 Pa, a sharp switch that can itself start or stop the growth. Only this cycle's own layers lend their curves, so another cycle on this face may crowd the same fragment differently. A molecule that may lie on top of the layer takes almost no room, so one that evaporates slowly can pile up past a layer. A metal complex's saddle is raised as its reactants are, and any other by the mean of its two sides. There are no hydrogen bonds between unlike species, so NH3 and H2O are hindered too much. In 5678 of our rev-vdW-DF2 calculations of a fragment or a saddle in a layer of another, made after this rule was chosen, the mean rise was 0.52 eV, and 0.80 eV by this rule, whose mean error was 0.50 eV (77% of the rises' mean size). 40% of those layers were of O, CO, Cl or F, and 75% on pure metals. A full layer can jam, since a step's products need their whole size in it, which can give a false lack of growth. Growth can be very sensitive to those sizes: making one residue 7% smaller cut one cycle's a hundredfold, and giving fragments that differ only in H their own sizes, in place of one, moved some onsets by over 200 K, in several functionals alike. The model also assumes that H crowds only H, that bare metal atoms crowd only each other, that a co-reactant's own O, N, halogen, Si, B, Al or Zn species crowd only each other (but for O beside a halide or oxide precursor), and that all the rest crowd each other. In DFT's layers those groups do crowd each other. The assumption stands in for a real layer's defects and for reactions on top of it, so the groups' amounts can add up to more than a real face holds. One further run has a single group."}, "checks_against_measurements": ["This model missed our pass mark against published processes (70% of each outcome right, and temperatures within 50 K, better than guessing their median and 75% in order). So did an earlier version, whose cases guided its changes. It ran at its own doses, on flat faces, and is fitted to no case, but wasn't built blind to any. Growth counted, self-limited or not, at any temperature that the paper tried, unless one foreign solid stayed favoured. The figures are rev-vdW-DF2's. Its new cases are too few for a pass. Of 6 processes that grew the metal, it grew it in 3, but all of those are just old cases with one more dose. In 6 that grew an oxide or a nitride, it grew no metal, but nothing else either. For 7 precursors, its temperatures of decomposition were a mean 219 K from the published ones (42% of the absolute temperature; +162 K with its sign), or 120 K (23%; +40 K) if their carbon can become graphite, against 85 K for guessing their median. Many of the published ones are only upper bounds, and one is disputed. On the old cases, which are no test of the changes, it grew the metal in 19 of the 24 that did (RPBE in 4, and rev-vdW-DF2 in 2 if every adsorbate crowds every other), and wrongly in 3 of the 11 that didn't. It was off by 78 K (16%; +58 K) in 18 lowest reported temperatures of growth, against 47 K for guessing, and by 267 K (50%; +255 K) in 8 of decomposition, or 126 K (24%; +37 K) with graphite, against 86 K. Temperatures outside 50 to 650 °C count as those ends, and without graphite 9 of the 15 precursors didn't decompose below 650 °C. Most of the processes that grew the metal burn the ligands of Ru, Rh or Ir, and none confirms the model's growth from a chloride, or of a silicide or an aluminide.", "Against the tabulated enthalpies of 26 whole reactions of 12 precursors (halides, carbonyls and RuO₄), for each molecule of precursor, the mean absolute error was 1.57 eV (47% of the mean size) in rev-vdW-DF2, 1.59 (47%) in r²SCAN+rVV10, 1.94 (57%) in optB88-vdW and 1.76 (52%) in RPBE. Every one was too far uphill in every method, so the methods' spread doesn't show this error. VASP repeated three of them in all but RPBE, and was a further 0.05 to 0.36 eV uphill (2% to 13% of the error). In rev-vdW-DF2, 93 differences between them of over 0.3 eV (5.1 on average) were 15% off, and 95% had the right sign. So rev-vdW-DF2 missed our pass mark (0.5 eV and 15%). For 3 that burn two precursors' ligands, the mean absolute error was 5.53 eV (8.9% of the mean size) in rev-vdW-DF2, 4.46 (7.1%) in r²SCAN+rVV10, 5.67 (9.1%) in optB88-vdW and 4.88 (7.8%) in RPBE. So rev-vdW-DF2 missed our pass mark (the same).", "Against 15 barriers of small molecules on Ru, Rh, Ir and NiAl, derived from measurements (three are those of functionals that match molecular beams, one of them RPBE), the mean absolute error was 0.41 eV (46% of the mean size) in rev-vdW-DF2, 0.50 (55%) in r²SCAN+rVV10, 0.35 (39%) in optB88-vdW and 0.16 (18%) in RPBE. On average rev-vdW-DF2 put the 7 from the gas 0.56 eV (77%) too low, the 5 splittings on the surface 0.29 eV (31%) too low and the 3 recombinations 0.28 eV (22%) too high. In rev-vdW-DF2, 29 differences between them of over 0.2 eV (0.87 on average) were 58% off, and 86% had the right sign. So rev-vdW-DF2 missed our pass mark (0.2 eV and 25%, with differences under 50% off and 85% right in sign). RPBE met it. Trends between faces are barely tested. No measured case had a halogen, a precursor or a large ligand, or was on Mo or a silicide.", "Against 9 binding energies of H, O and small molecules on Ru, Rh and Ir, derived from measurements, the mean absolute error was 0.33 eV (29% of the mean size) in rev-vdW-DF2, 0.49 (43%) in r²SCAN+rVV10, 0.33 (29%) in optB88-vdW and 0.29 (25%) in RPBE. In rev-vdW-DF2, all of them were too strong. RPBE's error is mostly that of NH₃ and two alkanes, which it binds too weakly or not at all. In rev-vdW-DF2, 7 differences between them of over 0.2 eV (0.61 on average) were 25% off, and 100% had the right sign. So rev-vdW-DF2 missed our pass mark (0.2 eV and 25%, with differences under 50% off and 85% right in sign). Trends between faces are barely tested. No measured case had a halogen, a precursor or a large ligand, or was on Mo or a compound."], "this_network": {"fragments": 68, "steps": {"with a saddle": 92, "with no saddle on their lowest proposed path": 5, "with an estimated top": 2, "dropped, since a fragment of theirs falls apart by itself": 2}, "layers": 21}, "how_steps_are_given": "All are for the bare face, and count from reactants that lie apart, so crowding changes them. A rate is the constant times each reactant's coverage, and a landing's is for one site at its dose's pressure. The lists of fastest steps rank only scissions, chosen transfers and desorption, and not additions or most other reverse steps, which may be faster.", "cycle": {"simulation": "rev-vdW-DF2's at 225 °C", "outcome": "self-limited growth, off the film's composition, with solid SiO2 favoured; a dose converts or removes nearly all of the main solid within reach, so the amounts may depend on that assumed depth", "its last cycle's balance for each Co atom, to two figures, without traces but with side reactions, which an endless supply of gas can make huge": "Co(CO)3(NO)(g) + 280 SiH2I2(g) → CoSi2(s) + 2 SiI4(g) + 280 SiI2(g) + 3 CO(g) + 280 H2(g) + 0.79 NO(g) + 0.18 NH3(g) + 0.2 H2O(g)", "doubt": "For its gases to leave at 225 °C, the model's crowding has to weaken their binding: SiI2's by at least 1.7 eV and SiI4's by at least 1.7 eV. On a real face they may stay, or react in another way.", "route": "One closed route along that cycle's net flows, for one unit of CoSi2. Others run beside it, so its net reaction needn't be the balance.", "net": {"reaction": "Co(CO)3(NO)(g) + 4 SiH2I2(g) → CoSi2(s) + 2 SiI4(g) + 3 CO(g) + 4 H2(g) + NO(g)", "electronic energy, and free energy at 200, 300 and 400 °C with each gas at 1 bar, in eV": {"rev-vdW-DF2": [2.08, -0.81, -1.34, -1.88], "r²SCAN+rVV10": [2.1, -0.79, -1.32, -1.86], "optB88-vdW": [2.28, -0.61, -1.14, -1.68], "RPBE": [2.53, -0.36, -0.89, -1.43]}, "by_other_methods": {"about": "Enthalpy at 298 K, partly from measurement. The gases and the solid's free atoms are in each method, in Gaussians, with rev-vdW-DF2's vibrations. The atoms condense by their elements' measured enthalpies of sublimation (CRC Handbook, 2000), and a compound forms from its elements in rev-vdW-DF2. It has no spin–orbit coupling, whose lowering of a heavy atom would put deposition further downhill. No rate or simulation uses it. Against the tabulated enthalpies of 12 reductions of gaseous halides and oxides by H₂, the mean absolute error was 0.46 eV (20% of the mean size) in ωB97M-V, 0.55 (23%) in ωB97M(2) and 0.35 (15%) in CCSD(T). So ωB97M-V missed our pass mark (0.5 eV and 15%). On the 26 reactions by which the slabs' methods were checked, the mean absolute error was 0.72 eV (21% of the mean size) in ωB97M-V, 0.85 (25%) in ωB97M(2) and 0.32 (9.4%) in CCSD(T). On the 3 that burn ligands, the mean absolute error was 1.68 eV (2.7% of the mean size) in ωB97M-V, 1.68 (2.7%) in ωB97M(2) and 0.32 (2.1%) in CCSD(T) (on the 1 that gave a value). No scored case had Rh or Ir. The double hybrid ωB97M(2) can break down on Ni and Co complexes: it gives 4.0 eV for Ni(CO)4 → Ni + 4 CO, over twice CCSD(T)'s 1.9. No scored case had Co.", "enthalpy_at_25_°C_eV": {"ωB97M-V": -1.09, "ωB97M(2)": 2.54}}}, "doses": [{"dose": "Co(CO)3(NO)", "sum": "Co(CO)3(NO)(g) + Si* → CoSi(s) + 3 CO(g) + NO(g)", "steps": [{"step": "Co(CO)3(NO)(g) → Co(CO)3(NO)*", "rev-vdW-DF2": [-1.92, 0.0, 3.8, 3.7, 3.7], "r²SCAN+rVV10": [-2.33, 0.0, 3.8, 3.7, 3.7], "optB88-vdW": [-1.93, 0.0, 3.8, 3.7, 3.7], "RPBE": [-0.34, 0.0, 0.9, 0.4, 0.2]}, {"step": "Co(CO)3(NO)* → Co(CO)2(NO)* + CO*", "note": "Its top isn't a converged saddle, but is held where a learned potential's was.", "rev-vdW-DF2": [-2.05, 0.0, 13.0, 13.1, 13.1], "r²SCAN+rVV10": [-2.02, 0.0, 13.0, 13.1, 13.1], "optB88-vdW": [-1.99, 0.0, 13.0, 13.1, 13.1], "RPBE": [-2.31, 0.0, 13.0, 13.1, 13.1], "log10_prefactor": 13.1}, {"step": "Co(CO)2(NO)* → Co(CO)(NO)* + CO*", "rev-vdW-DF2": [-0.51, 0.1, 11.8, 12.0, 12.1], "r²SCAN+rVV10": [-0.61, 0.08, 12.0, 12.1, 12.3], "optB88-vdW": [-0.52, 0.1, 11.8, 12.0, 12.1], "RPBE": [-0.57, 0.07, 12.1, 12.2, 12.3], "bonds_at_the_saddle": "Co–C 2.35 Å", "log10_prefactor": 12.9}, {"step": "Co(CO)(NO)* → Co(NO)* + CO*", "rev-vdW-DF2": [0.1, 0.39, 9.2, 10.0, 10.5], "r²SCAN+rVV10": [0.08, 0.45, 8.6, 9.4, 10.0], "optB88-vdW": [0.12, 0.4, 9.2, 9.9, 10.4], "RPBE": [0.1, 0.3, 10.3, 10.8, 11.2], "bonds_at_the_saddle": "Co–C 3.05 Å", "log10_prefactor": 13.4}, {"step": "Co(NO)* → Co* + NO*", "rev-vdW-DF2": [0.57, 0.75, 4.9, 6.3, 7.2], "r²SCAN+rVV10": [0.69, 0.84, 3.9, 5.5, 6.6], "optB88-vdW": [0.56, 0.72, 5.2, 6.5, 7.4], "RPBE": [0.36, 0.66, 5.8, 7.0, 7.9], "bonds_at_the_saddle": "Co–O 2.57 Å", "log10_prefactor": 12.8}, {"step": "CO* → CO(g)", "times": "3", "rev-vdW-DF2": [2.08, 2.08, -5.6, -1.9, 0.6], "r²SCAN+rVV10": [2.26, 2.26, -7.5, -3.5, -0.7], "optB88-vdW": [2.04, 2.04, -5.2, -1.6, 0.9], "RPBE": [1.72, 1.72, -1.7, 1.3, 3.4], "log10_prefactor": 16.4}, {"step": "NO* → NO(g)", "rev-vdW-DF2": [2.54, 2.54, -10.1, -5.6, -2.5], "r²SCAN+rVV10": [2.53, 2.53, -10.1, -5.6, -2.4], "optB88-vdW": [2.47, 2.47, -9.5, -5.1, -2.0], "RPBE": [2.09, 2.09, -5.4, -1.7, 0.9], "log10_prefactor": 16.7}, {"step": "Co* → Co(s)", "note": "r²SCAN+rVV10's energy is left out, since the adatom's borrowed change with spin wouldn't cancel against the solid's own. That functional's simulation still uses it.", "reaction_energy_eV": {"rev-vdW-DF2": -1.12, "optB88-vdW": -1.08, "RPBE": -0.96}}, {"step": "1/2 Co(s) + Si* → 1/2 CoSi2(s)", "times": "2", "reaction_energy_eV": {"rev-vdW-DF2": -0.59, "r²SCAN+rVV10": -0.55, "optB88-vdW": -0.58, "RPBE": -0.57}}, {"step": "CoSi2(s) → CoSi(s) + Si*", "reaction_energy_eV": {"rev-vdW-DF2": 0.09, "r²SCAN+rVV10": 0.16, "optB88-vdW": 0.17, "RPBE": 0.09}}]}, {"dose": "SiH2I2", "sum": "CoSi(s) + 4 SiH2I2(g) → CoSi2(s) + 2 SiI4(g) + 4 H2(g) + Si*", "steps": [{"step": "SiH2I2(g) → SiH2I2*", "times": "4", "rev-vdW-DF2": [-2.5, 0.0, 4.7, 4.6, 4.6], "r²SCAN+rVV10": [-2.73, 0.0, 4.7, 4.6, 4.6], "optB88-vdW": [-2.39, 0.0, 4.7, 4.6, 4.6], "RPBE": [-1.22, 0.0, 4.7, 4.6, 4.6]}, {"step": "SiH2I2* → SiHI2* + H*, with no saddle by assumption", "times": "4", "note": "Many starts of SiH2I2* fell apart as they relaxed on the learned potential PET-MAD, so the simulation lets it split and rejoin with no saddle, beside any path that has one. DFT didn't test that.", "reaction_energy_eV": {"rev-vdW-DF2": -0.23, "r²SCAN+rVV10": -0.28, "optB88-vdW": -0.1, "RPBE": -0.15}}, {"step": "SiHI2* → SiI2* + H*", "times": "4", "rev-vdW-DF2": [-0.05, 0.02, 13.0, 13.0, 13.1], "r²SCAN+rVV10": [0.01, 0.05, 12.7, 12.8, 12.9], "optB88-vdW": [-0.08, 0.03, 13.0, 13.0, 13.0], "RPBE": [-0.06, 0.03, 12.9, 12.9, 13.0], "bonds_at_the_saddle": "Si–H 2.20 Å", "log10_prefactor": 13.2}, {"step": "SiI2* → SiI* + I*", "times": "2", "rev-vdW-DF2": [0.05, 0.17, 10.7, 11.0, 11.2], "r²SCAN+rVV10": [0.06, 0.26, 9.7, 10.2, 10.5], "optB88-vdW": [0.02, 0.14, 11.0, 11.3, 11.5], "RPBE": [-0.04, 0.17, 10.7, 11.0, 11.2], "bonds_at_the_saddle": "Si–I 3.30 Å", "log10_prefactor": 12.5}, {"step": "SiI* → Si* + I*", "times": "2", "rev-vdW-DF2": [0.16, 0.19, 10.3, 10.7, 10.9], "r²SCAN+rVV10": [0.12, 0.2, 10.2, 10.6, 10.8], "optB88-vdW": [0.15, 0.16, 10.6, 10.9, 11.1], "RPBE": [0.1, 0.16, 10.6, 10.9, 11.1], "bonds_at_the_saddle": "Si–I 4.33 Å", "log10_prefactor": 12.3}, {"step": "SiI2* + I* → SiI3*", "times": "2", "note": "Its lowest proposed path had no saddle. Any further barrier is the height of a pose on that path over the lowest one.", "rev-vdW-DF2": [0.58, 0.58, 6.7, 7.9, 8.7], "r²SCAN+rVV10": [0.69, 0.69, 5.5, 6.9, 7.9], "optB88-vdW": [0.46, 0.46, 8.0, 8.9, 9.6], "RPBE": [0.41, 0.41, 8.3, 9.0, 9.5], "log10_prefactor": 13.0}, {"step": "SiI3* + I* → SiI4*", "times": "2", "note": "In DFT further bonds parted beyond its top.", "rev-vdW-DF2": [0.12, 0.13, 11.3, 11.5, 11.7], "r²SCAN+rVV10": [0.23, 0.27, 9.8, 10.3, 10.6], "optB88-vdW": [0.09, 0.13, 11.2, 11.5, 11.7], "RPBE": [0.55, 0.56, 6.6, 7.7, 8.4], "bonds_at_the_saddle": "Si–I 3.12 Å", "log10_prefactor": 12.6}, {"step": "SiI4* → SiI4(g)", "times": "2", "rev-vdW-DF2": [3.47, 3.47, -19.6, -13.3, -9.0], "r²SCAN+rVV10": [3.54, 3.54, -20.4, -14.0, -9.5], "optB88-vdW": [3.48, 3.48, -19.7, -13.4, -9.0], "RPBE": [1.45, 1.45, 1.9, 4.5, 6.2], "log10_prefactor": 17.2}, {"step": "CoSi(s) + Si* → CoSi2(s)", "reaction_energy_eV": {"rev-vdW-DF2": -0.09, "r²SCAN+rVV10": -0.16, "optB88-vdW": -0.17, "RPBE": -0.09}}, {"step": "2 H* → H2*", "times": "4", "rev-vdW-DF2": [-0.21, 0.22, 11.6, 12.0, 12.3], "r²SCAN+rVV10": [-0.26, 0.16, 12.2, 12.5, 12.7], "optB88-vdW": [-0.2, 0.26, 11.1, 11.6, 11.9], "RPBE": [-0.21, 0.26, 11.1, 11.6, 11.9], "bonds_at_the_saddle": "H–H 1.97 Å", "log10_prefactor": 13.9}, {"step": "H2* → H2(g)", "times": "4", "rev-vdW-DF2": [0.66, 0.66, 8.5, 9.6, 10.3], "r²SCAN+rVV10": [0.83, 0.83, 6.6, 8.0, 9.0], "optB88-vdW": [0.59, 0.59, 9.2, 10.2, 10.8], "RPBE": [0.44, 0.44, 10.8, 11.5, 11.9], "log10_prefactor": 15.3}]}]}, "competing_reactions": {"fastest_steps_of_each_reactant_and_ligand": {"Co(CO)3(NO)*": [{"step": "Co(CO)3(NO)* → Co(CO)3* + NO*", "note": "Its top isn't a converged saddle, but is held where a learned potential's was.", "rev-vdW-DF2": [-1.47, 0.0, 13.0, 13.1, 13.1], "r²SCAN+rVV10": [-1.44, 0.0, 13.0, 13.1, 13.1], "optB88-vdW": [-1.39, 0.0, 13.0, 13.1, 13.1], "RPBE": [-1.76, 0.0, 13.0, 13.1, 13.1], "log10_prefactor": 13.1}, {"step": "Co(CO)3(NO)* → Co(CO)2(NO)* + CO*", "values": "as above"}, {"step": "Co(CO)3(NO)* → Co(CO)3(NO)(g)", "rev-vdW-DF2": [1.92, 1.92, -1.0, 2.5, 4.9], "r²SCAN+rVV10": [2.33, 2.33, -5.4, -1.1, 1.8], "optB88-vdW": [1.93, 1.93, -1.1, 2.3, 4.8], "RPBE": [0.34, 0.34, 13.0, 13.1, 13.1], "log10_prefactor": 19.3}], "SiH2I2*": [{"step": "SiH2I2* → SiHI2* + H*, with no saddle by assumption", "values": "as above"}, {"step": "SiH2I2* → SiH2I* + I*", "rev-vdW-DF2": [-0.47, 0.1, 11.1, 11.3, 11.4], "r²SCAN+rVV10": [-0.58, 0.14, 10.7, 11.0, 11.2], "optB88-vdW": [-0.39, 0.09, 11.2, 11.4, 11.5], "RPBE": [-0.49, 0.12, 10.9, 11.1, 11.3], "bonds_at_the_saddle": "I–Si 3.36 Å", "log10_prefactor": 12.2}, {"step": "SiH2I2* → SiHI2* + H*", "rev-vdW-DF2": [-0.23, 0.61, 6.7, 7.8, 8.6], "r²SCAN+rVV10": [-0.28, 0.73, 5.3, 6.7, 7.6], "optB88-vdW": [-0.1, 0.56, 7.2, 8.2, 8.9], "RPBE": [-0.15, 0.61, 6.6, 7.7, 8.5], "bonds_at_the_saddle": "Si–H 2.95 Å", "log10_prefactor": 13.1}, {"step": "SiH2I2* → SiH2I2(g)", "rev-vdW-DF2": [2.5, 2.5, -9.2, -4.6, -1.5], "r²SCAN+rVV10": [2.73, 2.73, -11.6, -6.7, -3.2], "optB88-vdW": [2.39, 2.39, -8.0, -3.7, -0.7], "RPBE": [1.22, 1.22, 4.5, 6.6, 8.1], "log10_prefactor": 17.3}], "CO*": [{"step": "CO* → CO(g)", "values": "as above"}, {"step": "CO* → C* + O*", "rev-vdW-DF2": [1.45, 2.74, -16.5, -11.6, -8.1], "r²SCAN+rVV10": [1.52, 2.84, -17.6, -12.5, -8.9], "optB88-vdW": [1.36, 2.79, -17.1, -12.0, -8.5], "RPBE": [2.04, 3.03, -19.7, -14.2, -10.3], "bonds_at_the_saddle": "C–O 1.86 Å", "log10_prefactor": 12.5}], "NO*": [{"step": "NO* → N* + O*", "rev-vdW-DF2": [-1.33, 0.94, 2.4, 4.0, 5.2], "r²SCAN+rVV10": [-1.61, 0.88, 3.0, 4.5, 5.6], "optB88-vdW": [-1.51, 0.87, 3.1, 4.6, 5.7], "RPBE": [-0.88, 1.24, -0.8, 1.4, 2.9], "bonds_at_the_saddle": "N–O 1.62 Å", "log10_prefactor": 12.3}, {"step": "NO* → NO(g)", "values": "as above"}]}, "the_precursor_alone": {"about": "One dose and purge of the precursor on the clean face at 400 °C, in rev-vdW-DF2's simulation.", "gases_given_off_less_taken_up_per_nm2": {"CO(g)": 100, "Co(CO)3(NO)(g)": -34, "NO(g)": 20, "N2(g)": 6.7, "CO2(g)": 1.1}, "left_on_each_nm2": {"O*": 12, "Co*": 0.12}, "one_of_its_routes": "Co(CO)3(NO)(g) → Co(s) + 3 CO(g) + NO(g)", "steps": [{"step": "Co(CO)3(NO)(g) → Co(CO)3(NO)*", "values": "as above"}, {"step": "Co(CO)3(NO)* → Co(CO)2(NO)* + CO*", "values": "as above"}, {"step": "Co(CO)2(NO)* → Co(CO)(NO)* + CO*", "values": "as above"}, {"step": "Co(CO)(NO)* → Co(NO)* + CO*", "values": "as above"}, {"step": "Co(NO)* → Co* + NO*", "values": "as above"}, {"step": "CO* → CO(g)", "times": "3", "values": "as above"}, {"step": "NO* → NO(g)", "values": "as above"}, {"step": "Co* → Co(s)", "values": "as above"}]}, "by_thermodynamics": {"Co(CO)3(NO)": {"reaction": "13/2 CoSi(s) + Co(CO)3(NO)(g) → 15/4 Co2Si(s) + 1/4 Si3N4(s) + 2 SiO2(s) + 3 C(s)", "electronic energy, and free energy at 200, 300 and 400 °C with each gas at 1 bar, in eV": {"rev-vdW-DF2": [-11.88, -10.16, -9.83, -9.49], "r²SCAN+rVV10": [-13.62, -11.89, -11.56, -11.22], "optB88-vdW": [-12.88, -11.16, -10.83, -10.49], "RPBE": [-9.12, -7.4, -7.07, -6.73]}}, "SiH2I2": {"reaction": "1/2 CoSi(s) + SiH2I2(g) → 1/2 CoSi2(s) + 1/2 SiI4(g) + H2(g)", "electronic energy, and free energy at 200, 300 and 400 °C with each gas at 1 bar, in eV": {"rev-vdW-DF2": [-0.2, -0.38, -0.41, -0.44], "r²SCAN+rVV10": [-0.19, -0.37, -0.4, -0.43], "optB88-vdW": [-0.16, -0.34, -0.37, -0.41], "RPBE": [-0.01, -0.19, -0.22, -0.25]}}}, "decomposition_in_the_gas": {"method": "Single points in Gaussian bases in our DFT code, on PBE0-D3(BJ) structures, for the single steps that a search with the learned potential OrbMol-v2 found likeliest. Saddles have transition-state theory's rates, and bonds that break without one a ceiling, from rejoining at every collision. The rates are for 10 Pa of the vapour in 100 Pa of N2, and are forward ones alone, so less is lost where the products rejoin. Surfaces, chains and routes of several steps aren't counted, and can be far faster. Against 5 measured rates of silanes' and aluminium alkyls' eliminations at high pressure, the rates were off by a mean factor of 18.1 in ωB97M-V, 19.8 in PBE0-D3(BJ) and 86.0 in r²SCAN-D4. As free-energy barriers, in ωB97M-V, 8 differences between them of over 0.2 eV (0.68 on average) were 29% off, and 100% had the right sign. So ωB97M-V missed our pass mark (tenfold, with differences under 50% off and 85% right in sign). No transition metal's rate was checked, nor the slowing at low pressure. These rates aren't in the simulation.", "Co(CO)3(NO)": {"fastest_at_400_°C": "Co(CO)3(NO) → Co(CO)2(NO) + CO", "doubts": ["Some of these results are doubtful; see the notes after them."], "log10 of a ceiling on the calculated channels' forward rate per second at 200, 300 and 400 °C": {"ωB97M-V": [3.1, 4.5, 5.4], "PBE0-D3(BJ)": [1.3, 3.2, 4.4], "r²SCAN-D4": [-2.5, 0.6, 2.5], "ωB97M(2)": [-10.8, -5.6, -2.1]}, "notes_on_the_results": {"doubts": ["The energy of Co(CO)3(NO) → Co(CO)2(NO) + CO by ωB97M(2) lies 78 kJ/mol outside the other functionals' 125 to 198 (all electronic). Either side may be wrong.", "CCSD(T)'s energy of Co(CO)3(NO) → Co(CO)2(NO) + CO isn't given, as its restricted orbitals can't hold opposed spins."]}}, "SiH2I2": {"fastest_at_400_°C": "SiH2I2 → SiHI + HI", "log10 of the calculated channels' forward rate per second at 200, 300 and 400 °C": {"ωB97M-V": [-13.2, -8.7, -5.7], "PBE0-D3(BJ)": [-14.2, -9.5, -6.2], "r²SCAN-D4": [-14.1, -9.3, -6.1], "ωB97M(2)": [-13.8, -9.3, -6.1], "CCSD(T)": [-13.5, -9.0, -5.8]}}}}, "simulated_growth": {"about": "Simulated every 25 °C. Growth is the metal's atoms a nm² in the last cycle, and counts from 0.15. It's unlimited, as in chemical vapour deposition, if it's over 30 or if a dose of the precursor by itself still deposits over a quarter as much after 200 to 1,900 s of it, on the shared steps, which lack any traps or routes that this cycle's add. That deposit may then still be changing, by tenfold or more. What one reactant deposits otherwise is named at about that share, and etching is a net loss of the metal. Such rates assume an endless supply of gas. Self-limited growth needn't be saturated, since the cycle may clear the residues that stop a reactant by itself. A window is where growth is self-limited, the metal's share of the deposit is within 9 at.% of the film's, the precursor doesn't go on depositing with its residues, and no foreign solid is named. One is named only if it's favoured at the end of every dose (in unlimited growth, of the precursor's), among the elements and the incomplete set of compounds, nearly all binary, that were calculated. The face also has to hold over one atom a nm² of each of its foreign elements, even if only in whole ligands, so a solid may be favoured within a window too. Of several, the one that gains most for each of its atoms is named, though another may be more stable. Where the cycles swing, and no solid passes that test in all of them, one that passes it in over half of them is named. Here the precursor by itself gets up to 2,900 s, which end in up to 600 doses of 2 s. Wherever growth passed those tests as self-limited, up to five cycles were also run with the precursor's dose 100 times as long, and likewise with that of any co-reactant with Al or Zn. The precursor's part of a deposit is its metal, and that co-reactant's is all the rest. Unless that part was then under 4.5 atoms a nm², or under 7.5 times the usual growth, whole runs followed with the dose 10 and 100 times as long, and one that swings gives its mean. A rise from one length to the next is steep if each usual dose's length adds over 0.15 atoms a nm², and over a quarter of the usual growth. Growth doesn't count as self-limited where that part passes 45 atoms a nm² (80 for the precursor on a metal, with a co-reactant of Si or B, or with one of Al or Zn where the precursor alone deposits under 0.15) with or after a steep rise, even if it then levels off. Where the hundredfold dose gave under 45, but over 13.5 and over 22.5 times the usual growth, a dose 1,000 times as long was run too, which counts only if its own rise is steep. All those runs start from the clean face, which a longer dose can poison sooner, so a rise can be missed. The amounts are given up to 400 °C, and not for the further runs. All four functionals put every checked deposition from a halide, a carbonyl or RuO4 too far uphill, by about half of its enthalpy's mean size, so a lack of growth, or etching, may be false even where they agree.", "doubt": "Any metal from the precursor by itself grows at this compound face's rates, though it would soon cover the face, so such growth may be false. The precursor's carbon has no sink in the model's main runs, so any that stays shuts the face, and limits the growth by assumption. A lack of deposition by the precursor alone, or a window's upper end, is therefore no sign that it's stable. In the other limit, if its carbon can also become graphite with no barrier, which may be too easy, the precursor alone first goes on depositing at 200 °C in rev-vdW-DF2. Only bare C atoms and chains become graphite, so any other fragments can jam the face, and delay that by over 100 K. In rev-vdW-DF2 at 200 to 400 °C a dose converts or removes nearly all of the main solid in the one layer within reach, so with a deeper reach it might go on. Near or below the simulated amounts of N* and O*, DFT's layers rebuild the face or react, so their saturation is unsure, and a real face may go on reacting.", "rev-vdW-DF2": {"outcomes": {"50 to 125 °C": "no growth of CoSi, with solid Si3N4 favoured", "150 °C": "self-limited growth, off the film's composition, with solid Si3N4 favoured", "175 °C": "growth, off the film's composition, with solid SiO2 favoured; the deposit rises steeply with a longer dose of Co(CO)3(NO), to several layers", "200 °C": "growth, off the film's composition, with solid SiO2 favoured; a dose converts or removes nearly all of the main solid within reach, so the amounts may depend on that assumed depth; the deposit rises steeply with a longer dose of Co(CO)3(NO), to several layers", "225 °C": "self-limited growth, off the film's composition, with solid SiO2 favoured; a dose converts or removes nearly all of the main solid within reach, so the amounts may depend on that assumed depth", "250 to 275 °C": "growth, off the film's composition, with solid SiO2 favoured; a dose converts or removes nearly all of the main solid within reach, so the amounts may depend on that assumed depth; the deposit rises steeply with a longer dose of Co(CO)3(NO), to several layers", "300 to 600 °C": "unlimited growth, off the film's composition, with solid SiO2 favoured; a dose converts or removes nearly all of the main solid within reach, so the amounts may depend on that assumed depth"}, "°C": [100, 200, 250, 350, 400], "Co in a cycle": [0, 1.8, 16, 21, 31, 34, 32], "Si in a cycle": [0, 3.5, 32, 42, 62, 69, 64], "Co from the precursor alone, with no sink for its carbon": [0, 0, 0.0068, 0.53, 1.5, 2.2], "the same if its residues can form solids": [0, 0.0092, 0.42, 1.2, 1.5, 2.2], "Co from the precursor alone, if its residues can form solids, and its carbon graphite, with no barrier": [0, 0.0092, 0.41, 1.2, 1.5, 2.2], "atoms a nm² in a cycle with longer doses of Co(CO)3(NO)": {"175 °C": {"times as long": [1, 10, 100], "Co": [4.8, 160], "Si": [9.6, 330]}, "200 °C": {"times as long": [1, 10, 100], "Co": [16, 80], "Si": [32, 160, 600]}, "225 °C": {"times as long": [1, 10, 100], "Co": [23, 75, 330], "Si": [47, 660]}, "250 °C": {"times as long": [1, 10, 100], "Co": [21, 90, 320], "Si": [42, 180, 630]}, "275 °C": {"times as long": [1, 10, 100], "Co": [25, 98, 280], "Si": [51, 200, 570]}}, "still_changing_in_the_last_cycle": "125 °C", "earlier_cycles_that_did_grow_where_the_last_doesn't,_if_ten_or_more": {"125 °C": 75}, "C left in broken ligands by its first dose": [0, 0, 0, 0, 0, 0, 0], "at_125_°C_where_the_cycles_give_no_growth": {"left_on_each_nm2": {"Si*": 14, "N*": 11, "NH*": 0.74, "O*": 0.12}, "most_limiting_step": "None was found within a few cycles, but making 2 N* → N2* ten times faster both ways helps later. Over the last 20 of 200 more cycles the mean growth is 0.16 with that haste, and 0.077 without. No other step was followed so long."}}, "r²SCAN+rVV10": {"outcomes": {"50 to 150 °C": "no growth of CoSi, with solid Si3N4 favoured", "175 °C": "self-limited growth, off the film's composition, with solid Si3N4 favoured", "200 to 225 °C": "self-limited growth, off the film's composition, with solid SiO2 favoured; the precursor by itself deposits more if its residues can form Co3O4", "600 to 650 °C": "unlimited growth, off the film's composition, with solid SiO2 favoured; a dose converts or removes nearly all of the main solid within reach, so the amounts may depend on that assumed depth; the precursor by itself deposits more if its residues can form CoO"}, "°C": [100, 200, 250, 350, 400], "Co in a cycle": [0, 0.01, 140, 170], "Si in a cycle": [0, 0.02, 270, 330], "Co from the precursor alone, with no sink for its carbon": [0, 0, 0.02, 0.022, 0.1, 12, 15], "the same if its residues can form solids": [0, 0, 0.49], "Co from the precursor alone, if its residues can form solids, and its carbon graphite, with no barrier": [0, 0, 0.49], "atoms a nm² in a cycle with longer doses of Co(CO)3(NO)": {"225 °C": {"times as long": [1, 10, 100], "Co": [1.5, 2.2, 9.4], "Si": [3.0, 4.5, 19]}, "250 °C": {"times as long": [1, 10, 100], "Co": [240, 1600], "Si": [480, 3200]}}, "C left in broken ligands by its first dose": [0, 0, 0, 0, 0, 0, 0], "at_150_°C_where_the_cycles_give_no_growth": {"left_on_each_nm2": {"Si*": 14, "Co(CO)(NO)*": 4.0}, "most_limiting_step": "None was confirmed. Making H2* → H2(g) ten times faster both ways raises the growth a few cycles later from 0.01 to 0.019, the most of 16 tried that pile up no residue, but that gain fades. Over the last 20 of 200 more cycles the mean growth is 0.011 with that haste, and 0.0091 without. No other step was followed so long."}}, "optB88-vdW": {"outcomes": {"50 to 150 °C": "no growth of CoSi, with solid Si3N4 favoured", "275 °C": "growth, off the film's composition, with solid SiO2 favoured; the deposit rises steeply with a longer dose of Co(CO)3(NO), to several layers", "300 °C": "growth, off the film's composition, with solid Si3N4 favoured; the deposit rises steeply with a longer dose of Co(CO)3(NO), to several layers", "325 °C": "growth, off the film's composition, with solid Si3N4 favoured; a dose converts or removes nearly all of the main solid within reach, so the amounts may depend on that assumed depth; the deposit rises steeply with a longer dose of Co(CO)3(NO), to several layers", "350 °C": "growth, off the film's composition, with solid SiO2 favoured; a dose converts or removes nearly all of the main solid within reach, so the amounts may depend on that assumed depth; the deposit rises steeply with a longer dose of Co(CO)3(NO), to several layers", "375 to 625 °C": "self-limited growth, off the film's composition, with solid SiO2 favoured; a dose converts or removes nearly all of the main solid within reach, so the amounts may depend on that assumed depth", "650 °C": "growth, off the film's composition, with solid SiO2 favoured; a dose converts or removes nearly all of the main solid within reach, so the amounts may depend on that assumed depth; the deposit rises steeply with a longer dose of Co(CO)3(NO), to several layers"}, "°C": [100, 200, 250, 350, 400], "Co in a cycle": [0, 0.022, 0.14, 3.9, 7.6, 10, 12], "Si in a cycle": [0, 0.044, 0.27, 7.9, 15, 21, 25], "Co from the precursor alone, with no sink for its carbon": [0, 0.0059, 0, 0.023, 0.17, 0.32, 0.39], "the same if its residues can form solids": [0, 0.0092, 1.1, 0.87, 0.74, 0.66], "Co from the precursor alone, if its residues can form solids, and its carbon graphite, with no barrier": [0, 0.0092, 1.1, 0.87, 0.74, 0.66], "atoms a nm² in a cycle with longer doses of Co(CO)3(NO)": {"275 °C": {"times as long": [1, 10, 100], "Co": [5.8, 25, 120], "Si": [12, 49, 240]}, "300 °C": {"times as long": [1, 10, 100], "Co": [7.6, 30, 130], "Si": [15, 60, 250]}, "325 °C": {"times as long": [1, 10, 100], "Co": [8.9, 36, 120], "Si": [18, 71, 240]}, "350 °C": {"times as long": [1, 10, 100], "Co": [10, 38, 110], "Si": [21, 75, 220]}, "375 °C": {"times as long": [1, 10, 100], "Co": [12, 36, 96], "Si": [23, 71, 190]}}, "still_changing_in_the_last_cycle": "175 °C", "earlier_cycles_that_did_grow_where_the_last_doesn't,_if_ten_or_more": {"200 °C": 57}, "C left in broken ligands by its first dose": [0, 0, 0, 0, 0, 0, 0], "at_200_°C_where_the_cycles_give_no_growth": {"left_on_each_nm2": {"Si*": 13, "N*": 9.8, "O*": 2.8}, "most_limiting_step": "2 N* → N2*, in the dose and purge of Co(CO)3(NO). Its barrier on the bare face is 1.79 eV. Made ten times faster both ways, it raises the growth a few cycles later from 0.14 to 1.2, the most of 19 tried that pile up no residue. Over the last 20 of 200 more cycles the mean growth is 0.8 with that haste, and 0.13 without."}}, "RPBE": {"outcomes": {"50 to 100 °C": "no growth of CoSi, with solid Si3N4 favoured", "125 °C": "no growth of CoSi, with solid SiO2 favoured", "150 to 175 °C": "no growth of CoSi, with solid Si3N4 favoured", "200 °C": "self-limited growth, off the film's composition, with solid Si3N4 favoured", "225 to 600 °C": "self-limited growth, off the film's composition", "625 to 650 °C": "growth, off the film's composition; the deposit rises steeply with a longer dose of Co(CO)3(NO), to several layers"}, "°C": [100, 200, 250, 350, 400], "Co in a cycle": [0.034, 0.043, 0.64, 2.4, 2.0, 1.9, 2.0], "Si in a cycle": [0.068, 0.085, 1.3, 4.8, 4.1, 3.9, 4.1], "Co from the precursor alone, with no sink for its carbon": [0.032, 0.041, 0.072, 0.13, 0.15, 0.16, 0.18], "the same if its residues can form solids": [0.032, 0.042, 0.087, 0.13, 0.15, 0.16, 0.18], "Co from the precursor alone, if its residues can form solids, and its carbon graphite, with no barrier": [0.032, 0.042, 0.087, 0.13, 0.15, 0.16, 0.18], "atoms a nm² in a cycle with longer doses of Co(CO)3(NO)": {"200 °C": {"times as long": [1, 10, 100], "Co": [0.64, 1.0, 7.1], "Si": [1.3, 2.1, 14]}, "225 °C": {"times as long": [1, 10, 100], "Co": [1.6, 3.3, 12], "Si": [3.1, 6.6, 24]}, "275 °C": {"times as long": [1, 10, 100], "Co": [2.4, 4.9, 18], "Si": [4.7, 9.8, 36]}, "300 °C": {"times as long": [1, 10, 100], "Co": [2.0, 5.2, 19], "Si": [4.1, 10, 39]}, "325 °C": {"times as long": [1, 10, 100], "Co": [1.9, 5.4, 20], "Si": [3.8, 11, 41]}, "350 °C": {"times as long": [1, 10, 100], "Co": [1.9, 5.6, 22], "Si": [3.9, 11]}, "375 °C": {"times as long": [1, 10, 100], "Co": [2.0, 5.7, 22], "Si": [4.0, 12, 45]}, "400 °C": {"times as long": [1, 10, 100], "Co": [2.0, 5.9, 24], "Si": [4.1, 12, 47]}}, "still_changing_in_the_last_cycle": "50 °C", "earlier_cycles_that_did_grow_where_the_last_doesn't,_if_ten_or_more": {"175 °C": 17}, "C left in broken ligands by its first dose": [0, 0, 0, 0, 0, 0, 0], "at_175_°C_where_the_cycles_give_no_growth": {"left_on_each_nm2": {"Si*": 13, "NO*": 4.2, "N*": 0.15, "O*": 0.14}, "most_limiting_step": "None was found within a few cycles, but making NO* → NO(g) ten times faster both ways helps later. Over the last 20 of 200 more cycles the mean growth is 0.15 with that haste, and 0.096 without. No other step was followed so long."}}, "rev-vdW-DF2, if every adsorbate crowds every other": {"50 to 75 °C": "no growth of CoSi, with solid Si3N4 favoured", "100 to 125 °C": "no growth of CoSi, with solid SiO2 favoured", "150 °C": "the equations couldn't be integrated", "175 °C": "self-limited growth, off the film's composition", "200 to 225 °C": "growth, off the film's composition, with solid Si3N4 favoured; a dose converts or removes nearly all of the main solid within reach, so the amounts may depend on that assumed depth; the deposit rises steeply with a longer dose of Co(CO)3(NO), to several layers", "250 to 275 °C": "growth, off the film's composition; a dose converts or removes nearly all of the main solid within reach, so the amounts may depend on that assumed depth; the deposit rises steeply with a longer dose of Co(CO)3(NO), to several layers", "300 to 600 °C": "unlimited growth, off the film's composition, with solid SiO2 favoured; a dose converts or removes nearly all of the main solid within reach, so the amounts may depend on that assumed depth"}, "rev-vdW-DF2, if a metal atom can join or leave the film with one halogen, as at a kink": {"50 to 125 °C": "no growth of CoSi, with solid Si3N4 favoured", "150 °C": "self-limited growth, off the film's composition, with solid Si3N4 favoured", "175 °C": "growth, off the film's composition, with solid SiO2 favoured; the deposit rises steeply with a longer dose of Co(CO)3(NO), to several layers", "200 to 275 °C": "growth, off the film's composition, with solid SiO2 favoured; a dose converts or removes nearly all of the main solid within reach, so the amounts may depend on that assumed depth; the deposit rises steeply with a longer dose of Co(CO)3(NO), to several layers", "300 to 600 °C": "unlimited growth, off the film's composition, with solid SiO2 favoured; a dose converts or removes nearly all of the main solid within reach, so the amounts may depend on that assumed depth"}}, "one_simulated_cycle": {"about": "Cycle 100 of rev-vdW-DF2's simulation at 225 °C, on each nm². Only the largest amounts are given.", "doses": [{"dose": "Co(CO)3(NO)", "gases_given_off_less_taken_up": {"CO(g)": 70, "Co(CO)3(NO)(g)": -23, "NO(g)": 18, "N2(g)": 0.33, "CO2(g)": 0.2}, "left_after_its_purge": {"O*": 8.1, "N*": 4.2}, "change_in_solids": {"CoSi(s)": 21, "CoSi2(s)": -5.0, "Co2Si(s)": 3.7}}, {"dose": "SiH2I2", "gases_given_off_less_taken_up": {"SiH2I2(g)": -6600, "H2(g)": 6600, "SiI2(g)": 6600, "SiI4(g)": 46, "H2O(g)": 4.7, "NH3(g)": 4.2, "SiHI3(g)": 0.2}, "left_after_its_purge": {"Si*": 15, "O*": 3.4}, "change_in_solids": {"CoSi2(s)": 28, "CoSi(s)": -21, "Co2Si(s)": -3.7}}]}, "simulated_window_up_to_400_°C": {"rev-vdW-DF2": "none", "r²SCAN+rVV10": "none", "optB88-vdW": "none", "RPBE": "none", "agreement": "No functional has one.", "rev-vdW-DF2, if every adsorbate crowds every other": "none", "rev-vdW-DF2, if a metal atom can join or leave the film with one halogen, as at a kink": "none", "self-limited growth, without the window's other conditions": {"rev-vdW-DF2": "150 and 225 °C", "r²SCAN+rVV10": "175 to 225 °C", "optB88-vdW": "225 to 250 and 375 to 400 °C", "RPBE": "200 to 400 °C"}}}